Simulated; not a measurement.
{"formula": "CaSnBi", "space_group": "Cmcm", "property": "orbital make-up of the electronic states", "method": {"name": "r²SCAN+rVV10, with Löwdin's projections of the states", "program": "our DFT code", "known_error": "In our tests on 61 crystals, our DFT code and VASP agreed within 0.05 eV on a centre and 1 point on a share nine times in ten, but another choice of orbitals often changes a share by 10 to 60% of itself, and typically moves a centre by 0.1 eV, or by 0.3 for an early metal's d and 0.7 for a metal's p."}, "notes": ["Our DFT code projects the states on free atoms' orbitals, made orthogonal by Löwdin's method, and our own script averages over energy, so counts and shares are approximate.", "A shell's centre is the mean energy of the middle 80% of its filled states, over all its element's atoms, and its marks are the means around their 10% and 90% points. Its count includes its share of the bonds, so a formally empty shell has one too.", "Energies are from the Fermi level, and states are counted down to −17 eV. A shell may have gaps between its marks, so its centre is a mean and needn't be a level. Weight in a distant band can pull a mark far out, and the centre too.", "Densities of states are of both spins, and are converged to about 5%, except beside narrow peaks and in dips. Those at the Fermi level are averaged over about 0.1 eV, so beside a steep edge they take in its tail.", "The rest of the states lies in shells that aren't named, such as most elements' outer s, or in no orbital, as between the atoms. Most metals' empty p shells aren't projected on, so their neighbours' counts and shares take in part of that weight.", "The empty d shell of Ca is projected on for the shares, and not for the counts.", "The d shell of Ca is wide enough to take in part of the neighbours' states, so its weight at the Fermi level can be too high.", "These states are calculated without spin–orbit coupling, which would split Bi 6p and Sn 5p."], "structure": {"cell": {"a": 4.578, "b": 16.971, "c": 4.435}, "sites": [["Ca", "4c", 0, 0.0974, 0.25], ["Sn", "4c", 0, 0.7434, 0.25], ["Bi", "4c", 0, 0.4297, 0.25]], "relaxed_in": "r²SCAN+rVV10", "starting_structure": "a calculated one from the Alexandria database"}, "values": {"filled_shells": {"Sn 5s": {"electrons_per_atom": 1.7, "centre_eV": -6.84, "lower_mark_eV": -8.9, "upper_mark_eV": -2.6}, "Sn 5p": {"electrons_per_atom": 2.8, "centre_eV": -2.37, "lower_mark_eV": null, "upper_mark_eV": -0.4}, "Bi 6s": {"electrons_per_atom": 1.9, "centre_eV": -10.91, "lower_mark_eV": -12.1, "upper_mark_eV": -7.0}, "Bi 6p": {"electrons_per_atom": 3.9, "centre_eV": -2.46, "lower_mark_eV": -4.6, "upper_mark_eV": -0.7}}, "states_at_the_fermi_level_per_eV_per_atom": 0.5, "mean_states_per_eV_per_atom_in_ranges_from_the_fermi_level": {"−1.5 to 0 eV": 0.52, "−0.3 to 0 eV": 0.54, "0 to 0.3 eV": 0.44, "0 to 1.5 eV": 0.43}, "shares_at_the_fermi_level_percent": {"Sn 5p": 43, "Ca 3d": 24, "Bi 6p": 24, "Sn 5s": 4, "Bi 6s": 2, "the rest": 4}, "states_at_the_fermi_level_per_eV_per_atom_of_its_element": {"Ca 3d": 0.36, "Sn 5s": 0.059, "Sn 5p": 0.64, "Bi 6s": 0.029, "Bi 6p": 0.35}}, "ground_state": {"method": "r²SCAN+rVV10", "program": "our DFT code", "energy_above_hull_meV_per_atom": 72, "magnetic_order": "none"}, "notes_on_the_results": {"notes": ["Part of Sn 5p lies far down, among the s bands, which pull its lower mark down to −6.7 eV, so that isn't given as a value.", "Within 1.5 eV of the Fermi level the density of states, per eV and atom and averaged over about 0.1 eV, is highest (0.63) at +1.30 eV. Within 1.5 eV of the Fermi level it is lowest (0.27) at +0.85 eV."]}, "run_times": {"this_property": ["Our DFT code, r²SCAN+rVV10 single point with density of states, 2 runs (6 atoms, 8×8×8 k-mesh, 15×15×15 k-mesh for the density of states): 21 to 24 s each on 16 vCPUs (AMD EPYC).", "Of these, the runs added for the analysis of the shells (methods run: r²SCAN+rVV10) used 5.6 vCPU-minutes.", "Of these, the runs added for the analysis of the Fermi level (methods run: r²SCAN+rVV10) used 6.4 vCPU-minutes.", "A calculation may also rest on runs that weren't added for it."]}}